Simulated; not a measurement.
{"step": "CHCHCHC* → CHCHC* + CH*", "face": "θ-CuAl₂(001)", "about": "Part of a network of reactions for the thermal atomic layer deposition of CuAl2 on itself. The slab was cut from the crystal at rev-vdW-DF2's lattice (a = 6.044, c = 4.870 Å), and is 7.1 Å thick, with its lowest 55% of atoms held and Al outermost. In rev-vdW-DF2 it had the lowest surface energy of 29 endings of 9 low-index faces that aren't polar, each in its smallest cell, at chemical potentials midway between those of the film's equilibria with its two neighbouring solids. In rev-vdW-DF2's tests of this slab with Cl, CO and an adatom, a finer k-mesh than the energies' moved an energy of adsorption by up to 0.07 eV (5.8%), a wider cell (where the site was the same) by 0.02 eV (1.8%), and more held layers by 0.10 eV (8.0%), where the percentages are of those energies' mean size. The film is taken to be this form of the crystal, though it may grow in another, or be amorphous.", "method": "Plane-wave PAW DFT in our DFT code. rev-vdW-DF2 made the structures and vibrations, from starts that learned potentials proposed, and r²SCAN+rVV10, optB88-vdW and RPBE are single points on those structures. optB88-vdW is close kin to rev-vdW-DF2, so their agreement shows little, and RPBE has no dispersion, so it binds large fragments too weakly. A star marks what is adsorbed. Each fragment is alone in its cell on a clean face, where a film that grows is crowded and rough. Energies are electronic, with no zero-point energy unless they say so. The slab is Al64Cu24, with its lowest 48 atoms held, in a cell of 1.46 nm² by 22.5 Å, with a dipole correction. Its k-mesh is 3×3 for structures and 3×3 for energies, which are extrapolated from a Gaussian smearing of 0.2 eV. Each energy had a search for lower electronic states. rev-vdW-DF2's also tested for a magnet, and the other methods have spin only where it found one. Wavenumbers are with the slab held still, so by the reduced mass the stretch of a bond to one of its atoms is too low, by up to about half where that atom is much the lighter. Reactants and products are each at their lowest found, and apart, from runs that aren't among those timed here. Atoms count as bonded within 1.22 times the sum of their covalent radii plus 0.1 Å, and hollows of different stacking aren't told apart.", "search": "The learned potential PET-MAD began 18 scans and 40 guesses with the bonds half made, and refined the lowest, which it also tried at 24 other places. Another learned potential climbed from 32 copies of the lowest tops. DFT tried 3 of the lowest paths, and a lower one may exist. Moves between sites and conformers are taken to be faster than the step. One calculator jumped between all these structures, which is the likely cause of any warning on its trajectory's energy.", "known_errors": ["Against 15 barriers of small molecules on Ru, Rh, Ir and NiAl, derived from measurements (three are those of functionals that match molecular beams, one of them RPBE), the mean absolute error was 0.41 eV (46% of the mean size) in rev-vdW-DF2, 0.50 (55%) in r²SCAN+rVV10, 0.35 (39%) in optB88-vdW and 0.16 (18%) in RPBE. On average rev-vdW-DF2 put the 7 from the gas 0.56 eV (77%) too low, the 5 splittings on the surface 0.29 eV (31%) too low and the 3 recombinations 0.28 eV (22%) too high. In rev-vdW-DF2, 29 differences between them of over 0.2 eV (0.87 on average) were 58% off, and 86% had the right sign. So rev-vdW-DF2 missed our pass mark (0.2 eV and 25%, with differences under 50% off and 85% right in sign). RPBE met it. Trends between faces are barely tested. No measured case had a halogen, a precursor or a large ligand, or was on Mo or a silicide.", "A random 162 steps were searched again on PET-MAD alone, about three times as hard and from another seed. In rev-vdW-DF2 its top was over 0.1 eV lower (about 14% of a typical barrier) in 24, and that much higher in 11. Only 10 of the lower ones were converged saddles that lead to the products, and those were at most 0.5 eV lower.", "As a test of the program alone, VASP made r²SCAN+rVV10 single points on the same structures for 1099 steps of smaller fragments without spin. Its barriers differed from our DFT code's by a mean 0.004 eV (0.6% of their mean size), and by at most 0.03."], "outcome": "The top is a saddle that was converged on DFT's forces, with a negative curvature along its mode. DFT relaxations from its two sides gave the structures before and after it. Those could stop at 0.05 eV/Å, so either may be a shelf and no true minimum.", "top_above_the_reactants_eV": {"rev-vdW-DF2": 1.2, "r²SCAN+rVV10": 1.34, "optB88-vdW": 1.12, "RPBE": 1.22, "range": "0.22 eV, 18% of their mean size (0.22 eV without RPBE)"}, "reaction_energy_eV": {"rev-vdW-DF2": -0.27, "r²SCAN+rVV10": -0.17, "optB88-vdW": -0.47, "RPBE": -0.51, "range": "0.34 eV, 96% of their mean size (0.30 eV without RPBE)", "signs": "agree"}, "rates": {"about": "By transition-state theory, at kT/h over the highest in free energy of the top and the two sides, with no tunnelling, diffusion or count of equivalent paths. Where two fragments meet, a constant is per site, and is to be multiplied by both coverages. The adsorbate's atoms vibrate harmonically on a rigid slab, with imaginary modes and those under 50 cm⁻¹ raised to that, which understates the entropy of what is loosely bound.", "°C": [200, 300, 400], "forward": {"rev-vdW-DF2_zero_point_change_to_the_top_eV": -0.09, "rev-vdW-DF2_prefactor_over_the_top_at_300_°C_per_s": "1.2e+13", "log10_rate_constant_per_s": {"rev-vdW-DF2": [1.2, 3.3, 4.8], "r²SCAN+rVV10": [-0.3, 2.1, 3.8], "optB88-vdW": [2.0, 4.0, 5.4], "RPBE": [1.0, 3.1, 4.7], "range": [2.3, 1.9, 1.6], "range_without_RPBE": [2.3, 1.9, 1.6]}}, "backward": {"rev-vdW-DF2_zero_point_change_to_the_top_eV": -0.03, "rev-vdW-DF2_prefactor_over_the_top_at_300_°C_per_s": "6.9e+12", "log10_rate_constant_per_s": {"rev-vdW-DF2": [-2.6, 0.1, 2.0], "r²SCAN+rVV10": [-3.0, -0.2, 1.8], "optB88-vdW": [-3.9, -0.9, 1.1], "RPBE": [-5.4, -2.2, 0.1], "range": [2.8, 2.3, 1.9], "range_without_RPBE": [1.3, 1.0, 0.9]}}}, "in_rev-vdW-DF2": {"apart": {"CHCHCHC*": "C to 2 Al and 1 Cu; C to 1 Al (×2); C to 2 Al", "CH*": "C to 3 Al", "CHCHC*": "C to 3 Al; C to 1 Al"}, "along_the_path": {"before": {"eV_against_the_top_on_the_structures_mesh": -1.19, "parting_C4–C6_Å": 1.47, "bonded": "C to 2 Al and 1 Cu; C to 1 Al (×2); C to 2 Al"}, "top": {"eV_against_the_top_on_the_structures_mesh": 0.0, "parting_C4–C6_Å": 2.2, "bonded": "C to 3 Al and 1 Cu; C to 1 Al; C to 3 Al"}, "after": {"eV_against_the_top_on_the_structures_mesh": -1.18, "parting_C4–C6_Å": 4.48, "bonded": "C to 2 Al and 1 Cu; C to 2 Al; C to 3 Al"}}, "at_the_top": {"bonds_to_the_slab_Å": {"C1–Al(s)": [1.98, 2.16, 2.45], "C1–Cu(s)": [2.02], "C4–Al(s)": [1.99], "C6–Al(s)": [1.95, 1.97, 2.54]}, "own_bonds_Å": {"C1–C2": 1.43, "C2–H3": 1.1, "C2–C4": 1.41, "C4–H5": 1.1, "C6–H7": 1.1}, "bader_charge_e": -3.78, "bader_charges_e": {"C1": -1.52, "C2": -0.07, "H3": 0.02, "C4": -0.64, "H5": 0.02, "C6": -1.62, "H7": 0.04}, "work_function_eV": {"clean": 4.06, "with_it": 3.94}, "d_band_centre_of_the_bonded_atoms_when_clean_eV": -3.8, "largest_move_of_a_slab_atom_Å": 0.51, "wavenumbers_cm-1": "467i 140 249 257 327 370 455 491 548 669 715 761 775 912 1021 1152 1205 1314 2956 3020 3028", "structure_Å": "C1 0.00 0.00 0.86; C2 -0.51 0.69 2.01; H3 -0.13 0.38 3.00; C4 -1.40 1.78 1.90; H5 -1.76 2.22 2.84; C6 -0.16 3.48 1.28; H7 0.04 3.75 2.33; Cu(s) -0.45 0.51 -1.04; Al(s) 0.88 2.19 0.23; Al(s) 1.74 -0.72 0.26; Al(s) -1.22 -1.61 0.12; Al(s) -2.52 1.60 0.26; Al(s) 1.44 5.16 0.24; Al(s) -1.37 4.43 0.05"}}, "run_times": ["a search for a fragment's poses with the learned potential PET-MAD (95 atoms): 543 s on 16 vCPUs (AMD EPYC).", "a search for a step's saddles with the learned potential PET-MAD (95 atoms): 597 s on 16 vCPUs (AMD EPYC).", "rev-vdW-DF2 search for a saddle and its ends in our DFT code, with the learned potential PET-MAD choosing the steps (95 atoms): 1,673 s on 16 vCPUs (Intel Xeon).", "rev-vdW-DF2 relaxation of a slab in our DFT code (88 atoms): 45 s on 16 vCPUs (AMD EPYC).", "rev-vdW-DF2 single point on a slab in our DFT code, with a search for lower electronic states, 3 runs (88 to 95 atoms): 23 to 270 s each on 16 vCPUs (AMD EPYC).", "r²SCAN+rVV10 single point on a slab in our DFT code, with a search for lower electronic states, 2 runs (88 to 95 atoms): 96 to 233 s each on 16 vCPUs (AMD EPYC, Intel Xeon).", "optB88-vdW single point on a slab in our DFT code, with a search for lower electronic states, 2 runs (88 to 95 atoms): 29 to 39 s each on 16 vCPUs (AMD EPYC).", "RPBE single point on a slab in our DFT code, with a search for lower electronic states, 2 runs (88 to 95 atoms): 28 to 57 s each on 16 vCPUs (AMD EPYC).", "searches for saddles and their ends with a learned potential, and not DFT (95 atoms): 20 s on one shared H100.", "rev-vdW-DF2 force constants of an adsorbate by finite differences in our DFT code, 2 runs (95 atoms): 548 to 1,032 s each on 16 vCPUs (AMD EPYC, Intel Xeon)."]}